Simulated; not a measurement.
{"formula": "Rh6PdPt", "space_group": "P4/mmm", "property": "electric field gradients and quadrupole couplings", "method": {"name": "r²SCAN", "program": "our DFT code", "known_error": "These runs use's own PAW data, which differ from the ground state's."}, "notes": ["The gradients are for atoms at rest. Vzz is the tensor's principal value of largest size. A coupling is the size of eQVzz/h, for the isotope's tabulated quadrupole moment Q (Stone, IAEA, INDC(NDS)-0833, 2021). A site's number counts its element's sites in the structure's order.", "Spin–orbit coupling is left out, which can move the gradients at and beside Pt. In our tests it moved some heavy elements' by next to nothing, and Bi's in Bi₂Se₃ by over half.", "We haven't compared a gradient at Pt with measurement, so the known error doesn't cover it."], "caution": "Some of these results are doubtful; see the notes after them.", "values": {"sites": {"Rh1": {"Vzz_1e21_V_per_m2": 0.08, "asymmetry": 0.0}, "Rh2": {"Vzz_1e21_V_per_m2": 0.26, "asymmetry": 0.0}, "Rh3": {"Vzz_1e21_V_per_m2": 0.12, "asymmetry": 0.69}, "Pd": {"Vzz_1e21_V_per_m2": -0.54, "asymmetry": 0.0, "isotope": "105Pd", "quadrupole_coupling_size_MHz": 8.61, "highest_NQR_line_MHz": 2.58}, "Pt": {"Vzz_1e21_V_per_m2": 0.95, "asymmetry": 0.0, "Vzz_axis": "along c"}}}, "structure": {"cell": {"a": 3.833, "c": 7.653}, "sites": [["Rh", "1a", 0, 0, 0], ["Rh", "1b", 0, 0, 0.5], ["Rh", "4i", 0, 0.5, 0.2511], ["Pd", "1c", 0.5, 0.5, 0], ["Pt", "1d", 0.5, 0.5, 0.5]], "relaxed_in": "r²SCAN", "starting_structure": "a calculated one from the Alexandria database"}, "ground_state": {"method": "r²SCAN", "program": "our DFT code", "energy_above_hull_meV_per_atom": 54, "magnetic_order": "none"}, "notes_on_the_results": {"notes": ["At Pt, a coarser mesh of k-points changes the gradient by 8%.", "By Löwdin's projections in our DFT code, Pt's d orbitals hold 8.78 electrons, and dxy + dx²−y² − (dxz + dyz)/2 − dz² is +0.02, with z along the axis of Vzz. These counts move charge from anions to cations, so they compare only between sites with like neighbours, and to about 0.03 electron. A positive imbalance makes Vzz more positive, but uneven p orbitals, which aren't counted, often outweigh it.", "The gradient at Pd and Pt is what is left of large parts that cancel. In our repeats of gradients over 0.3 × 10²¹ V/m² that passed our other checks, our DFT code's and VASP's sizes differed by over a quarter at 3 of 36 sites of Pd.", "At Rh1, Rh2, Rh3 and Pd, a coarser mesh of k-points may change the gradient by up to a quarter, or by 0.04 × 10²¹ V/m² where it is small."]}, "run_times": {"this_property": ["Our DFT code, r²SCAN single point with electric field gradients (8 atoms, 3,388 k-points): 79 s on 4 vCPUs (Intel Xeon).", "Our DFT code, r²SCAN single point with electric field gradients on a coarser k-mesh as a check (8 atoms, 1,690 k-points): 72 s on 4 vCPUs (Intel Xeon).", "Our DFT code, r²SCAN single point (8 atoms, 810 k-points): 28 s on 4 vCPUs (Intel Xeon).", "Together these used 12 vCPU-minutes."]}}